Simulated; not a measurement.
{"material": "amorphous Si₈₉B₆Al₅ oxynitride with 45% N", "nominal_atomic_percent": {"Al": 1.93, "B": 2.32, "N": 27.61, "O": 33.75, "Si": 34.39}, "how_its_cells_were_made": "The learned potential PET-MAD-S 1.6 cooled 6 melts of about 100 atoms (starting temperature 4200 to 4500 K) at 110 to 120 K/ps, with its pressure corrected to DFT's, to 45% of their starting temperature, and then to 300 K in a few ps. VASP, in r²SCAN+rVV10 without spin, then relaxed each glass's atoms and volume at 0 K. Springs kept the hot anions from pairing. So fast a quench leaves more disorder than a real glass has, and the composition may really crystallise or unmix.", "cells": 5, "density": {"method": "The volume that VASP's r²SCAN+rVV10 gave after the learned potential's quench.", "known_error": "It was 4% from the measured density (root mean square) in 45 oxide glasses and dense films.", "g_per_cm3": 2.65}, "thermal_conductivity": {"method": "Calculated by the harmonic theory of Allen and Feldman, in r²SCAN+rVV10 without spin, by our plane-wave PAW DFT code. That relaxed each cell's atoms again at its volume, to 0.003 eV/Å, and found its force constants by perturbation theory, at 500 eV and Γ. They were interpolated to 4×4×4 wavevectors, with the long-ranged forces of the Born charges. A mode's diffusivity sums its couplings to the others by the heat flux, and we gave that sum's delta function a Gaussian's standard deviation of 1.7 to 1.8 meV, which is four spacings of the lower half of the modes. The modes have Bose–Einstein statistics, and the structure is frozen at every temperature. Anharmonicity, the long free paths of sound waves, any electrons' heat and a film's interfaces are left out.", "known_error": "It usually reads low, and it failed its check on films. For about 55 bulk oxide glasses at room temperature, it gave a median 0.8 of the measured value, and 0.65 to 1.1 for eight in ten. About a quarter of those were measured as diffusivities, which we multiplied by our own heat capacities. For 19 oxide and nitride films the median was 0.8 too, but that range was 0.5 to 1.6, and it predicted the changes between one laboratory's films no better than assuming none. In–Zn and In–Ga–Zn oxides read 0.45 to 0.75, and no oxide of Hf or Zr could be checked. Other temperatures are nearly unchecked, and the cold values can be much lower still, as Si₃N₄'s was at 100 K.", "numerical_tests": "In tests on three to fourteen oxide cells each, other k-points, a higher cutoff or HSE06 moved the value at 300 K by under 2%. Twice the atoms moved Al₂O₃'s by 2%, and SiO₂'s by −1 ± 8%. VASP's force constants, with our own sum, agreed within 3% in two cells.", "at_300_k_w_per_m_k": 1.1, "its_standard_error_over_the_cells": 0.03, "by_cell_at_300_k_w_per_m_k": {"1": 1.12, "2": 1.12, "3": 0.983, "4": 1.17, "5": 1.08}, "thermal_diffusivity_at_300_k_mm2_per_s": 0.577, "by_temperature_w_per_m_k": {"100 K": 0.444, "150 K": 0.683, "200 K": 0.861, "250 K": 0.994, "300 K": 1.1, "400 K": 1.23, "500 K": 1.32, "600 K": 1.37}}, "minimum_thermal_conductivity": {"method": "Cahill and Pohl's formula, for comparison, with the speeds of sound from Voigt's averages of VASP's r²SCAN+rVV10 elastic constants. For those a learned potential proposed how the ions follow a strain.", "known_error": "For about 75 oxides and nitrides, the value at 300 K was a median 1.0 times the measured one, and 0.7 to 1.6 for eight in ten. Such cells' Young's moduli average about a fifth under the measured ones, so the speeds are probably a tenth low.", "longitudinal_and_transverse_speeds_km_per_s": [7.99, 4.61], "at_300_k_w_per_m_k": 1.4, "at_high_temperature_w_per_m_k": 1.8}, "thermodynamics": {"method": "Our harmonic sums over the same r²SCAN+rVV10 modes of our DFT code, at constant volume.", "known_error": "They weren't checked against measurements. They leave out anharmonicity, expansion, the glass transition and the configurational entropy.", "heat_capacity_j_per_g_k": {"100 K": 0.206, "150 K": 0.359, "200 K": 0.496, "250 K": 0.615, "300 K": 0.717, "400 K": 0.871, "500 K": 0.976, "600 K": 1.05}, "vibrational_entropy_at_300_k_j_per_k_and_mole_of_atoms": 11.6, "zero_point_energy_mev_per_atom": 109.0}, "vibrations": {"method": "Our sums over the same harmonic r²SCAN+rVV10 modes and Allen–Feldman diffusivities of our DFT code, with the cells pooled. A participation ratio is 1 where all atoms share a mode's energy equally.", "known_error": "They weren't checked against measurements. In four cells of various glasses, VASP's wavenumbers agreed within about 5 cm⁻¹ (root mean square). So small a cell describes the lowest band poorly, and overstates a localised mode's participation ratio.", "columns": ["per cent of the modes", "their mean diffusivity in mm²/s", "per cent of the conductivity at 300 K", "their mean participation ratio at Γ", "per cent of the infrared intensity at Γ, by the Born charges of every cell"], "by_wavenumber_per_cm": {"0 to 100": [2.4, 1.301, 9.6, 0.31, 0.1], "100 to 200": [9.5, 0.831, 23.1, 0.46, 0.4], "200 to 300": [11.7, 0.711, 22.6, 0.47, 1.0], "300 to 400": [13.0, 0.594, 18.9, 0.49, 3.3], "400 to 500": [11.7, 0.459, 11.4, 0.46, 6.8], "500 to 600": [7.1, 0.389, 4.9, 0.4, 4.0], "600 to 700": [7.3, 0.337, 3.6, 0.34, 5.7], "700 to 800": [8.4, 0.25, 2.4, 0.32, 10.3], "800 to 900": [7.5, 0.208, 1.4, 0.24, 16.9], "900 to 1000": [6.6, 0.186, 0.8, 0.18, 19.8], "1000 to 1100": [7.0, 0.239, 0.8, 0.18, 16.9], "1100 to 1200": [4.8, 0.249, 0.5, 0.17, 7.4], "1200 to 1300": [1.8, 0.161, 0.1, 0.07, 3.4], "1300 to 1400": [0.9, 0.072, 0.0, 0.03, 2.7], "1400 to 1500": [0.2, 0.036, 0.0, 0.02, 0.6], "1500 to 1600": [0.1, 0.038, 0.0, 0.02, 0.3], "1700 to 1800": [0.1, 0.013, 0.0, 0.02, 0.2]}}, "dielectric_response": {"method": "Perturbation theory in r²SCAN+rVV10 by our DFT code, on a shifted 2×2×2 mesh, with the ions' part from the harmonic modes at Γ. One soft mode can dominate that part in a cell, so these are medians over every cell.", "known_error": "These weren't themselves checked against measurements. In 356 oxide cells both constants were a median 2% above those of a method in VASP, whose static constant erred by about 25% against measured oxides. That one was 1.6 to 1.8 times too high for five of nine films with much La or Zr, and only 0.4 to 0.6 of the four highest measured constants, those of Nb₂O₅, SrTa₂O₆, LaLuO₃ and a bismuth borate.", "electronic_dielectric_constant": 3.03, "static_dielectric_constant": 6.02, "mean_born_charges_e": {"Al": 2.74, "B": 2.02, "N": -2.16, "O": -1.81, "Si": 3.21}}, "notes_on_the_results": {"remarks": ["One melt gave no relaxation. The relaxation stalled."]}, "run_times": ["r²SCAN+rVV10 relaxation, perturbation theory with a field and Allen–Feldman sums in our DFT code, 5 runs (98 to 101 atoms): 371 to 427 s each on 16 vCPUs (AMD EPYC)."]}